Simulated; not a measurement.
{"material": "amorphous Zr₀.₉Ti₀.₁O₂ on Si", "family": "amorphous insulators on silicon, germanium and other cubic channels", "design": {"channel": "Si", "host": "Zr", "guest": "Ti", "share": 0.1, "nitrogen": 0}, "what": "one periodic stack of amorphous Zr₀.₉Ti₀.₁O₂ and Si(001), with two interfaces", "formula": "Ti4Zr33O90Si88", "method": "A stack is periodic, with two abrupt interfaces on Si(001), and has no native oxide, interlayer, hydrogen or fixed charge. The insulator has just enough extra anions to take the electrons of the faces' cut bonds. The insulator was melted and quenched between the faces by the learned potential PET-MAD, with every mass set to 25 u, under restraints that keep the channel whole, its back bonds free of anions, the anions apart and the film unpolarised. Then r²SCAN relaxed it for up to about eight steps at one k-point, with the channel's inner planes held, and lined up the two sides by the potentials at their atoms. The insulator's edges are medians over 6 cells of the glass alone, which PET-MAD quenched and r²SCAN relaxed. They are from PBE0 with 1/ε∞ of exact exchange, in one snapshot of PET-MAD's zero-point and 300 K vibrations. The channel's edges are HSE06's at r²SCAN's lattice, with the valence edge raised as spin–orbit coupling raises r²SCAN's. The code is our DFT code, but for the channel's lattice and spin–orbit shift and the glass's ε∞, which are VASP's.", "check_against_measurements": {"summary": "This method failed its check, against internal photoemission from one group on 12 channels and photoemission from seven groups on silicon. Between channels, a change in the insulator's conduction edge over the channel's valence edge was 0.68 eV off (root mean square), where 0.5 was allowed and predicting no change gives 0.70. A change of insulator was 0.69 eV off for electrons, against 0.64, and 0.87 for holes, against 0.92. Without silica, both were about twice as far off as predicting no change. Against internal photoemission, the conduction edges of insulators other than silica lay 0.5 eV too low on silicon, on average, and 0.5 eV too high on germanium. Barriers for holes were 0.7 eV too high on average, and Al₂O₃'s and HfO₂'s on silicon 0.9 to 2.3 eV too high. Nine of the alloy channels weren't compared, SiGe among them. The channel's gap, which the barrier for electrons subtracts, is unchecked, as are the density, the permittivity and the bonds.", "properties": {}}, "caveats": ["The potential feels no long-range field, and it sets where the ions near the interface end up, and so the interface's dipole. Melting eight pairs again in r²SCAN moved their mean barriers by up to 0.7 eV, and the standard errors leave that out.", "A stack has a gap if r²SCAN gives it over 0.3 eV at its one k-point. The others are averaged in, and the mean is unsound if they are the majority.", "By our own rule, a cell is partly crystallised if its cations' strongest Bragg peak is over half a perfect crystal's. Glassy ones have 0.15 to 0.4 of it, and some lie between.", "The hybrid's gaps of these glasses can miss those of real films by about 2 eV either way. Silica's is 9.9 eV against a measured 8.9 (Afanas'ev and Stesmans, 2000)."], "why_null": "On silicon, melts by this potential put the conduction edges of Al₂O₃, AlN and ZrO₂ 0.9 to 1.7 eV below those from internal photoemission, so such melts' barriers are left null where the cations are mostly Al or mostly Zr.", "against_photoemission": "This very pair wasn't compared. In the check's ZrO₂ on Si, the insulator's conduction edge over the channel's valence edge is 0.57 eV below the median of 3 series of measurements (whose values span 1.0 eV), and the barrier for holes is 0.30 eV above the median of 3 series of measurements (whose values span 0.6 eV). This design may miss by another amount.", "this_stack": {"electron_barrier_ev": null, "hole_barrier_ev": null, "r2scan_gap_at_one_k_point_ev": 1.105}, "mean_of_all_stacks": {"electron_barrier_ev": null, "hole_barrier_ev": null, "percent_with_a_gap": 100.0}, "partly_crystallised": false, "strongest_bragg_peak_of_the_cations": 0.314, "mean_atom_of_the_channel_faces": {"bonds_to_insulator_anions": 2.0, "bonds_to_insulator_cations": 0.0, "bonds_along_the_face": 0.0, "share_with_under_four_bonds": 0.0}, "largest_force_left_ev_angstrom": 0.035, "quench_ps": 14.1, "structure_from_learned_potential": {"lattice_angstrom": [[10.88, 0.0, 0.0], [0.0, 10.88, 0.0], [0.0, 0.0, 30.081]], "sites_fractional": [["Si", 0.0321, 0.0128, 0.4558], ["Si", 0.2293, 0.2318, 0.4532], ["Si", 0.9562, 0.4618, 0.4554], ["Si", 0.2698, 0.7584, 0.448], ["Si", 0.4756, 0.9655, 0.4615], ["Si", 0.7567, 0.2481, 0.4459], ["Si", 0.5264, 0.5224, 0.4535], ["Si", 0.742, 0.7218, 0.4572], ["Si", 0.1175, 0.3724, 0.41], ["Si", 0.3788, 0.1198, 0.4124], ["Si", 0.1264, 0.8711, 0.407], ["Si", 0.3822, 0.6202, 0.4057], ["Si", 0.6244, 0.376, 0.4061], ["Si", 0.8842, 0.1148, 0.4074], ["Si", 0.63, 0.8726, 0.4142], ["Si", 0.8706, 0.6151, 0.4078], ["Si", 0.9997, 0.2483, 0.3618], ["Si", 0.2522, 0.0006, 0.363], ["Si", 0.9978, 0.7459, 0.3633], ["Si", 0.2466, 0.4977, 0.3636], ["Si", 0.4973, 0.2467, 0.3636], ["Si", 0.7487, 0.9963, 0.3642], ["Si", 0.5056, 0.7529, 0.3631], ["Si", 0.7479, 0.4982, 0.3603], ["Si", 0.125, 0.125, 0.3165], ["Si", 0.375, 0.375, 0.3165], ["Si", 0.125, 0.625, 0.3165], ["Si", 0.375, 0.875, 0.3165], ["Si", 0.625, 0.125, 0.3165], ["Si", 0.875, 0.375, 0.3165], ["Si", 0.625, 0.625, 0.3165], ["Si", 0.875, 0.875, 0.3165], ["Si", 0.0, 0.0, 0.2713], ["Si", 0.25, 0.25, 0.2713], ["Si", 0.0, 0.5, 0.2713], ["Si", 0.25, 0.75, 0.2713], ["Si", 0.5, 0.0, 0.2713], ["Si", 0.75, 0.25, 0.2713], ["Si", 0.5, 0.5, 0.2713], ["Si", 0.75, 0.75, 0.2713], ["Si", 0.125, 0.375, 0.226], ["Si", 0.375, 0.125, 0.226], ["Si", 0.125, 0.875, 0.226], ["Si", 0.375, 0.625, 0.226], ["Si", 0.625, 0.375, 0.226], ["Si", 0.875, 0.125, 0.226], ["Si", 0.625, 0.875, 0.226], ["Si", 0.875, 0.625, 0.226], ["Si", 0.0, 0.25, 0.1808], ["Si", 0.25, 0.0, 0.1808], ["Si", 0.0, 0.75, 0.1808], ["Si", 0.25, 0.5, 0.1808], ["Si", 0.5, 0.25, 0.1808], ["Si", 0.75, 0.0, 0.1808], ["Si", 0.5, 0.75, 0.1808], ["Si", 0.75, 0.5, 0.1808], ["Si", 0.125, 0.125, 0.1356], ["Si", 0.375, 0.375, 0.1356], ["Si", 0.125, 0.625, 0.1356], ["Si", 0.375, 0.875, 0.1356], ["Si", 0.625, 0.125, 0.1356], ["Si", 0.875, 0.375, 0.1356], ["Si", 0.625, 0.625, 0.1356], ["Si", 0.875, 0.875, 0.1356], ["Si", 0.9942, 0.0069, 0.09], ["Si", 0.2492, 0.2563, 0.0906], ["Si", 0.9998, 0.4998, 0.0891], ["Si", 0.2501, 0.7517, 0.089], ["Si", 0.5001, 0.0029, 0.0883], ["Si", 0.7495, 0.2506, 0.0875], ["Si", 0.4915, 0.5078, 0.0908], ["Si", 0.7443, 0.7554, 0.0914], ["Si", 0.1293, 0.3797, 0.0423], ["Si", 0.3793, 0.1394, 0.0455], ["Si", 0.1279, 0.8867, 0.0474], ["Si", 0.3718, 0.6297, 0.0402], ["Si", 0.6168, 0.3844, 0.0475], ["Si", 0.8728, 0.1251, 0.0386], ["Si", 0.6285, 0.8799, 0.042], ["Si", 0.871, 0.632, 0.0481], ["Si", 0.0299, 0.2304, 0.9979], ["Si", 0.238, 0.0305, 0.0032], ["Si", 0.9871, 0.7722, 0.0068], ["Si", 0.2692, 0.4848, 0.9925], ["Si", 0.4835, 0.2833, 0.998], ["Si", 0.7752, 0.9691, 0.9914], ["Si", 0.5191, 0.7398, 0.9972], ["Si", 0.7215, 0.5296, 0.0055], ["Zr", 0.4704, 0.853, 0.7993], ["O", 0.4883, 0.4536, 0.5974], ["O", 0.9702, 0.2276, 0.5494], ["Zr", 0.6973, 0.9393, 0.8771], ["O", 0.2417, 0.4857, 0.5727], ["O", 0.4342, 0.687, 0.5662], ["O", 0.4895, 0.4801, 0.7258], ["O", 0.823, 0.7444, 0.5023], ["O", 0.7441, 0.5391, 0.8732], ["Zr", 0.2439, 0.6739, 0.5543], ["O", 0.8597, 0.3153, 0.8657], ["O", 0.5944, 0.3521, 0.8416], ["Zr", 0.3719, 0.909, 0.9062], ["Zr", 0.3261, 0.4598, 0.8761], ["Zr", 0.4302, 0.4523, 0.6617], ["Zr", 0.2616, 0.1764, 0.8256], ["O", 0.7675, 0.458, 0.9617], ["O", 0.3974, 0.5066, 0.815], ["O", 0.0702, 0.1374, 0.8474], ["Ti", 0.8729, 0.3572, 0.5447], ["Zr", 0.9403, 0.7681, 0.6636], ["O", 0.5557, 0.2438, 0.9528], ["Zr", 0.6034, 0.0626, 0.6652], ["O", 0.2137, 0.6064, 0.8626], ["O", 0.6581, 0.5281, 0.7795], ["O", 0.3743, 0.2699, 0.8755], ["O", 0.472, 0.4694, 0.4998], ["O", 0.5638, 0.7905, 0.8594], ["O", 0.9725, 0.5091, 0.5065], ["O", 0.6279, 0.6348, 0.9807], ["O", 0.1455, 0.0609, 0.599], ["O", 0.1672, 0.1785, 0.7665], ["O", 0.7332, 0.2881, 0.5607], ["Zr", 0.1951, 0.7346, 0.8111], ["O", 0.9428, 0.9093, 0.6143], ["O", 0.2117, 0.6859, 0.4905], ["O", 0.1964, 0.0479, 0.6937], ["O", 0.2297, 0.5279, 0.9414], ["O", 0.0717, 0.6669, 0.5815], ["Zr", 0.6344, 0.1401, 0.5445], ["O", 0.5104, 0.9875, 0.5146], ["O", 0.1217, 0.9171, 0.801], ["O", 0.13, 0.1231, 0.9831], ["O", 0.485, 0.7787, 0.9455], ["O", 0.9868, 0.3018, 0.9531], ["O", 0.9912, 0.1679, 0.7056], ["O", 0.4753, 0.0915, 0.7104], ["Zr", 0.8947, 0.6384, 0.5523], ["O", 0.368, 0.8597, 0.4681], ["Zr", 0.0962, 0.4884, 0.6202], ["Zr", 0.1908, 0.6441, 0.71], ["Zr", 0.7713, 0.877, 0.7506], ["O", 0.8214, 0.7147, 0.6107], ["O", 0.4741, 0.2213, 0.5568], ["O", 0.0623, 0.6912, 0.9711], ["O", 0.1831, 0.3623, 0.8328], ["O", 0.6984, 0.0447, 0.7285], ["Zr", 0.3826, 0.3706, 0.5443], ["O", 0.7366, 0.5387, 0.5519], ["O", 0.9355, 0.4625, 0.5893], ["O", 0.0291, 0.5987, 0.6733], ["O", 0.9839, 0.571, 0.9016], ["Zr", 0.0878, 0.952, 0.868], ["O", 0.0408, 0.761, 0.8586], ["O", 0.3727, 0.3775, 0.9824], ["Zr", 0.9896, 0.0472, 0.5647], ["O", 0.7971, 0.7076, 0.7111], ["O", 0.2681, 0.8503, 0.5748], ["Zr", 0.6345, 0.6239, 0.7216], ["O", 0.7089, 0.13, 0.8606], ["Ti", 0.5003, 0.4127, 0.7864], ["Zr", 0.0669, 0.0229, 0.7428], ["O", 0.1067, 0.6123, 0.7706], ["O", 0.5906, 0.5922, 0.6566], ["O", 0.1856, 0.8331, 0.9141], ["O", 0.1423, 0.8002, 0.6743], ["O", 0.3063, 0.747, 0.756], ["O", 0.6277, 0.963, 0.8025], ["O", 0.1092, 0.3237, 0.6431], ["Zr", 0.609, 0.6527, 0.9031], ["O", 0.7136, 0.208, 0.6692], ["O", 0.7161, 0.9928, 0.9432], ["O", 0.3545, 0.2933, 0.6707], ["O", 0.7687, 0.7674, 0.8995], ["O", 0.9103, 0.3057, 0.7795], ["O", 0.2805, 0.5596, 0.6606], ["Zr", 0.0679, 0.4214, 0.7858], ["O", 0.626, 0.6285, 0.4682], ["O", 0.5963, 0.0205, 0.5976], ["O", 0.2716, 0.295, 0.4988], ["O", 0.6769, 0.1661, 0.4798], ["Zr", 0.8733, 0.6771, 0.8517], ["O", 0.2584, 0.0365, 0.8744], ["Zr", 0.6028, 0.607, 0.5884], ["O", 0.9157, 0.5264, 0.8112], ["Zr", 0.544, 0.1207, 0.7683], ["O", 0.4768, 0.5297, 0.9023], ["O", 0.8524, 0.3493, 0.4726], ["O", 0.5137, 0.0255, 0.8891], ["Zr", 0.8896, 0.1444, 0.8361], ["O", 0.1602, 0.4144, 0.7288], ["O", 0.1318, 0.1225, 0.4646], ["Zr", 0.5519, 0.2133, 0.8881], ["Zr", 0.8169, 0.1938, 0.7253], ["O", 0.943, 0.8911, 0.7172], ["O", 0.3973, 0.0244, 0.797], ["O", 0.8899, 0.8709, 0.985], ["Zr", 0.2256, 0.9419, 0.6379], ["O", 0.3267, 0.977, 0.9653], ["O", 0.8136, 0.7983, 0.8072], ["O", 0.5828, 0.7833, 0.7463], ["O", 0.4102, 0.9368, 0.6363], ["Ti", 0.7578, 0.8964, 0.601], ["Zr", 0.7646, 0.4083, 0.8136], ["Zr", 0.1873, 0.2488, 0.6953], ["O", 0.4183, 0.2632, 0.7848], ["Ti", 0.1265, 0.67, 0.9145], ["O", 0.0039, 0.9643, 0.5056], ["Zr", 0.8925, 0.4224, 0.9173], ["Zr", 0.4603, 0.8833, 0.574], ["O", 0.724, 0.9131, 0.6596], ["O", 0.8986, 0.9828, 0.8711], ["O", 0.798, 0.0266, 0.5619], ["O", 0.6285, 0.7961, 0.5774], ["O", 0.8875, 0.0571, 0.7761], ["O", 0.338, 0.8136, 0.8445], ["O", 0.6767, 0.2719, 0.7665]]}, "structure_after_r2scan": {"lattice_angstrom": [[10.88, 0.0, 0.0], [0.0, 10.88, 0.0], [0.0, 0.0, 30.081]], "sites_fractional": [["Si", 0.0332, 0.0129, 0.4542], ["Si", 0.2303, 0.2303, 0.4519], ["Si", 0.958, 0.4615, 0.4535], ["Si", 0.2714, 0.7581, 0.4473], ["Si", 0.4762, 0.9645, 0.4595], ["Si", 0.7587, 0.2479, 0.444], ["Si", 0.5269, 0.522, 0.4521], ["Si", 0.7423, 0.7198, 0.4554], ["Si", 0.1197, 0.3726, 0.4096], ["Si", 0.3797, 0.1189, 0.4119], ["Si", 0.1272, 0.87, 0.4068], ["Si", 0.3826, 0.6196, 0.4052], ["Si", 0.6247, 0.3752, 0.4057], ["Si", 0.8852, 0.1137, 0.4066], ["Si", 0.6312, 0.8725, 0.4137], ["Si", 0.8716, 0.6142, 0.4068], ["Si", 0.0004, 0.2487, 0.3614], ["Si", 0.2522, 0.0003, 0.3626], ["Si", 0.9983, 0.7459, 0.3627], ["Si", 0.247, 0.4979, 0.3629], ["Si", 0.4972, 0.2463, 0.3631], ["Si", 0.7487, 0.9964, 0.3634], ["Si", 0.5058, 0.7529, 0.3627], ["Si", 0.7474, 0.4978, 0.3598], ["Si", 0.125, 0.125, 0.3165], ["Si", 0.375, 0.375, 0.3165], ["Si", 0.125, 0.625, 0.3165], ["Si", 0.375, 0.875, 0.3165], ["Si", 0.625, 0.125, 0.3165], ["Si", 0.875, 0.375, 0.3165], ["Si", 0.625, 0.625, 0.3165], ["Si", 0.875, 0.875, 0.3165], ["Si", 0.0, 0.0, 0.2713], ["Si", 0.25, 0.25, 0.2713], ["Si", 0.0, 0.5, 0.2713], ["Si", 0.25, 0.75, 0.2713], ["Si", 0.5, 0.0, 0.2713], ["Si", 0.75, 0.25, 0.2713], ["Si", 0.5, 0.5, 0.2713], ["Si", 0.75, 0.75, 0.2713], ["Si", 0.125, 0.375, 0.226], ["Si", 0.375, 0.125, 0.226], ["Si", 0.125, 0.875, 0.226], ["Si", 0.375, 0.625, 0.226], ["Si", 0.625, 0.375, 0.226], ["Si", 0.875, 0.125, 0.226], ["Si", 0.625, 0.875, 0.226], ["Si", 0.875, 0.625, 0.226], ["Si", 0.0, 0.25, 0.1808], ["Si", 0.25, 0.0, 0.1808], ["Si", 0.0, 0.75, 0.1808], ["Si", 0.25, 0.5, 0.1808], ["Si", 0.5, 0.25, 0.1808], ["Si", 0.75, 0.0, 0.1808], ["Si", 0.5, 0.75, 0.1808], ["Si", 0.75, 0.5, 0.1808], ["Si", 0.125, 0.125, 0.1356], ["Si", 0.375, 0.375, 0.1356], ["Si", 0.125, 0.625, 0.1356], ["Si", 0.375, 0.875, 0.1356], ["Si", 0.625, 0.125, 0.1356], ["Si", 0.875, 0.375, 0.1356], ["Si", 0.625, 0.625, 0.1356], ["Si", 0.875, 0.875, 0.1356], ["Si", 0.9951, 0.005, 0.0899], ["Si", 0.25, 0.2557, 0.0906], ["Si", 1.0, 0.4993, 0.0893], ["Si", 0.2499, 0.751, 0.0892], ["Si", 0.5005, 0.0024, 0.0887], ["Si", 0.7502, 0.2493, 0.0879], ["Si", 0.4924, 0.5062, 0.0906], ["Si", 0.7448, 0.7536, 0.0913], ["Si", 0.1284, 0.3786, 0.0423], ["Si", 0.3793, 0.137, 0.0454], ["Si", 0.1276, 0.8837, 0.0469], ["Si", 0.3702, 0.6276, 0.0402], ["Si", 0.6172, 0.3808, 0.0473], ["Si", 0.8721, 0.1235, 0.0389], ["Si", 0.6269, 0.8784, 0.0422], ["Si", 0.8708, 0.6292, 0.0476], ["Si", 0.0297, 0.2278, 0.9991], ["Si", 0.2366, 0.029, 0.0036], ["Si", 0.9853, 0.7701, 0.0065], ["Si", 0.2695, 0.4813, 0.993], ["Si", 0.4824, 0.2809, 0.9983], ["Si", 0.775, 0.9665, 0.9929], ["Si", 0.5176, 0.7373, 0.9979], ["Si", 0.7208, 0.5267, 0.0056], ["Zr", 0.4762, 0.8486, 0.8014], ["O", 0.487, 0.4533, 0.5967], ["O", 0.9775, 0.2231, 0.5473], ["Zr", 0.6968, 0.9355, 0.8795], ["O", 0.2403, 0.4845, 0.572], ["O", 0.4319, 0.6882, 0.566], ["O", 0.4864, 0.4736, 0.7246], ["O", 0.8229, 0.7424, 0.5008], ["O", 0.7404, 0.535, 0.8718], ["Zr", 0.242, 0.6734, 0.5537], ["O", 0.8592, 0.3103, 0.8654], ["O", 0.5908, 0.3459, 0.8408], ["Zr", 0.3686, 0.9032, 0.9068], ["Zr", 0.324, 0.4544, 0.8758], ["Zr", 0.4259, 0.4495, 0.6604], ["Zr", 0.2583, 0.1708, 0.8253], ["O", 0.7626, 0.4586, 0.9601], ["O", 0.3941, 0.5002, 0.8139], ["O", 0.0667, 0.1294, 0.8463], ["Ti", 0.8799, 0.352, 0.5422], ["Zr", 0.9353, 0.7641, 0.6622], ["O", 0.5529, 0.2385, 0.9528], ["Zr", 0.5978, 0.0543, 0.664], ["O", 0.2124, 0.5999, 0.8621], ["O", 0.656, 0.5192, 0.7775], ["O", 0.3714, 0.2633, 0.875], ["O", 0.4699, 0.4714, 0.4986], ["O", 0.5655, 0.7857, 0.8609], ["O", 0.9741, 0.5077, 0.5051], ["O", 0.6256, 0.632, 0.9815], ["O", 0.1419, 0.055, 0.6006], ["O", 0.1659, 0.1715, 0.7659], ["O", 0.7395, 0.286, 0.5586], ["Zr", 0.1956, 0.7281, 0.8104], ["O", 0.938, 0.904, 0.6124], ["O", 0.212, 0.6862, 0.49], ["O", 0.1922, 0.0437, 0.6935], ["O", 0.2289, 0.5247, 0.9416], ["O", 0.069, 0.6646, 0.5808], ["Zr", 0.6365, 0.1403, 0.5428], ["O", 0.5126, 0.9887, 0.5126], ["O", 0.1187, 0.9086, 0.8002], ["O", 0.13, 0.1222, 0.9832], ["O", 0.4831, 0.7756, 0.9461], ["O", 0.9842, 0.2972, 0.9538], ["O", 0.987, 0.1624, 0.7056], ["O", 0.4712, 0.092, 0.7096], ["Zr", 0.8919, 0.6354, 0.5506], ["O", 0.3691, 0.859, 0.4681], ["Zr", 0.0946, 0.4854, 0.6189], ["Zr", 0.183, 0.6367, 0.7101], ["Zr", 0.77, 0.8711, 0.7506], ["O", 0.8165, 0.7108, 0.6093], ["O", 0.478, 0.2231, 0.5555], ["O", 0.0563, 0.6891, 0.9694], ["O", 0.1811, 0.3558, 0.8323], ["O", 0.693, 0.0369, 0.7273], ["Zr", 0.3826, 0.3703, 0.5428], ["O", 0.7327, 0.5408, 0.5509], ["O", 0.9354, 0.4592, 0.587], ["O", 0.0228, 0.5942, 0.6718], ["O", 0.9835, 0.5612, 0.9002], ["Zr", 0.0849, 0.9449, 0.8677], ["O", 0.04, 0.7546, 0.8587], ["O", 0.373, 0.3752, 0.9815], ["Zr", 0.9901, 0.0427, 0.5635], ["O", 0.7923, 0.704, 0.7098], ["O", 0.2674, 0.8499, 0.5745], ["Zr", 0.6302, 0.6203, 0.7208], ["O", 0.7073, 0.1255, 0.8614], ["Ti", 0.4971, 0.4071, 0.785], ["Zr", 0.0641, 0.0169, 0.7425], ["O", 0.1027, 0.6049, 0.7713], ["O", 0.5827, 0.5937, 0.6563], ["O", 0.186, 0.8263, 0.9135], ["O", 0.1388, 0.7954, 0.6732], ["O", 0.2983, 0.7368, 0.754], ["O", 0.6307, 0.958, 0.8029], ["O", 0.101, 0.3207, 0.6424], ["Zr", 0.6102, 0.6466, 0.9049], ["O", 0.7085, 0.1999, 0.6684], ["O", 0.7152, 0.9897, 0.9443], ["O", 0.346, 0.292, 0.6686], ["O", 0.7701, 0.7619, 0.8997], ["O", 0.9053, 0.2987, 0.7795], ["O", 0.2747, 0.555, 0.6602], ["Zr", 0.0626, 0.416, 0.7862], ["O", 0.6257, 0.6283, 0.4669], ["O", 0.5965, 0.0193, 0.5958], ["O", 0.2734, 0.2926, 0.4978], ["O", 0.6781, 0.1674, 0.4783], ["Zr", 0.872, 0.6704, 0.8516], ["O", 0.2557, 0.0294, 0.873], ["Zr", 0.6011, 0.6078, 0.588], ["O", 0.9112, 0.5201, 0.8105], ["Zr", 0.5406, 0.1153, 0.7675], ["O", 0.4753, 0.5275, 0.9005], ["O", 0.8562, 0.3476, 0.4706], ["O", 0.511, 0.0199, 0.8889], ["Zr", 0.886, 0.1394, 0.8357], ["O", 0.1518, 0.4091, 0.7284], ["O", 0.1314, 0.1228, 0.464], ["Zr", 0.5486, 0.2072, 0.8882], ["Zr", 0.8121, 0.1867, 0.7245], ["O", 0.9398, 0.8867, 0.7159], ["O", 0.398, 0.0178, 0.797], ["O", 0.8892, 0.8693, 0.9846], ["Zr", 0.2261, 0.9366, 0.6382], ["O", 0.3229, 0.976, 0.9645], ["O", 0.8147, 0.7875, 0.8055], ["O", 0.5794, 0.7783, 0.7473], ["O", 0.412, 0.9372, 0.6352], ["Ti", 0.7558, 0.8943, 0.599], ["Zr", 0.7598, 0.402, 0.8135], ["Zr", 0.1804, 0.2446, 0.6941], ["O", 0.4157, 0.2573, 0.7844], ["Ti", 0.124, 0.6628, 0.9142], ["O", 0.0049, 0.9624, 0.5042], ["Zr", 0.8907, 0.4151, 0.9177], ["Zr", 0.459, 0.8843, 0.5716], ["O", 0.7204, 0.9073, 0.6576], ["O", 0.8952, 0.9769, 0.8702], ["O", 0.799, 0.025, 0.5603], ["O", 0.6266, 0.7961, 0.5743], ["O", 0.8836, 0.0508, 0.7752], ["O", 0.3386, 0.8065, 0.844], ["O", 0.673, 0.2648, 0.7657]]}, "definitions": "The barrier for holes is the channel's valence edge less the insulator's, and that for electrons is the insulator's conduction edge less the channel's. By our own rule, the glass's valence edge passes over one filled level for every 20 anions, which in oxides usually puts it 0.2 to 0.7 eV under the highest, and with nitrogen can put it further. Its conduction edge passes over up to as many empty levels that are spread over fewer than ten atoms.", "run_times": ["r²SCAN and HSE06 on the channel's crystal in our DFT code (8 atoms): 26 s on 16 vCPUs (Intel Xeon).", "melt, quench and vibrations of the glass with PET-MAD, 6 runs (99 atoms): 1,673 to 2,534 s each on 4 vCPUs (AMD EPYC, Intel Xeon).", "r²SCAN relaxation of the glass in our DFT code, 6 runs (99 atoms): 88 to 442 s each on 16 vCPUs (AMD EPYC, Intel Xeon).", "levels of the glass in our DFT code, once with HSE06 and twice with dielectric-dependent PBE0, 6 runs (99 atoms): 208 to 513 s each on 16 vCPUs (AMD EPYC, Intel Xeon).", "melt and quench of the insulator on the channel with PET-MAD, 10 runs (215 atoms): 408 to 1,411 s each on 16 vCPUs (AMD EPYC, Intel Xeon).", "r²SCAN relaxation of the stack in our DFT code, 10 runs (215 atoms): 114 to 451 s each on 16 vCPUs (AMD EPYC, Intel Xeon)."]}